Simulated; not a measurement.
{"formula": "SrGeIrO6", "space_group": "P-31c", "property": "band gap", "method": {"name": "HSE06, without phonons or spin–orbit coupling", "program": "dft", "known_error": "In our one test on a magnet of a 4d or 5d metal HSE06's gap was about 2 eV wider than the measured one, and in 44 magnetic insulators of 3d metals it missed by 0.7 eV on average."}, "notes": ["Whether the gap is direct is judged in the zone of the magnetic cell, which is twice as large as the crystal's primitive cell and folds its bands.", "Spin–orbit coupling, which is left out, may change this gap.", "The remaining notes are on the crystal's structure and ground state.", "The magnetic orders were compared without spin–orbit coupling, which is strong on Ir, and can change which is lowest.", "r²SCAN can choose the wrong magnetic order, or give one to a crystal that really has none."], "caution": "Some of these results are doubtful; see the notes after them.", "values": {"band_gap_eV": 1.74, "gap_type": "indirect", "least_direct_gap_eV": 1.83, "band_gap_with_spin_orbit_eV": null}, "structure": {"cell": {"a": 5.082, "c": 10.805}, "sites": [["Sr", "2b", 0, 0, 0], ["Ge", "2c", "1/3", "2/3", 0.25], ["Ir", "2d", "2/3", "1/3", 0.25], ["O", "12i", 0.0042, 0.3779, 0.1524]], "relaxed_in": "r²SCAN", "starting_structure": "a calculated one from the Alexandria database"}, "ground_state": {"method": "r²SCAN", "program": "dft", "energy_above_hull_meV_per_atom": 4, "band_gap_eV": 0.53, "band_gap_with_spin_orbit_eV": 0.52, "magnetic_order": "antiferromagnetic", "kind_of_order_is_decided_in_this_method": false}, "notes_on_the_results": {"notes": ["HSE06 can hold up moments and open a false gap in a compound of a 4d or 5d metal that is really a metal, as many ruthenates and molybdates are.", "HSE06 with spin–orbit coupling isn't set up here for magnets. The change that the coupling makes in r²SCAN would leave a gap of 1.73 eV, but what it does to this partly filled shell there needn't hold in HSE06.", "The remaining notes are on the crystal's structure and ground state.", "The magnetic order is undecided, since the states that were compared may fill their orbitals differently."]}, "run_times": {"this_property": ["HSE06 single point with band energies (36 atoms, 16 k-points, bands at 5 k-points, spin-polarised): 2.0 min on 16 vCPUs (AMD EPYC)."]}}